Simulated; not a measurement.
{"formula": "Cs2HgF", "space_group": "C2/m", "property": "band gap", "method": {"name": "HSE06, without phonons or spin–orbit coupling", "program": "dft", "known_error": "In our tests HSE06 closed several narrow gaps, of up to 0.3 eV, and an optical one of 0.75 eV. A zero can also be false where the real crystal has a lower symmetry."}, "notes": ["The calculation keeps the crystal's symmetry, so it could miss a gap that needs orbitals or charges to order, or atoms to pair."], "values": {"band_gap_eV": 0.0, "band_gap_with_spin_orbit_eV": null}, "structure": {"cell": {"a": 21.948, "b": 5.932, "c": 4.724, "beta": 95.59}, "sites": [["Cs", "4i", 0.0879, 0, 0.3003], ["Cs", "4i", 0.2889, 0, 0.7827], ["Hg", "4i", 0.4598, 0, 0.2321], ["F", "4i", 0.2149, 0, 0.2486]], "relaxed_in": "r²SCAN+rVV10", "starting_structure": "a calculated one from the Alexandria database"}, "ground_state": {"method": "r²SCAN+rVV10", "program": "dft", "energy_above_hull_meV_per_atom": 52, "band_gap_eV": 0.0, "band_gap_with_spin_orbit_eV": 0.0, "magnetic_order": "none"}, "notes_on_the_results": {"notes": ["HSE06 with spin–orbit coupling wasn't run, since so plain a metal would have no gap with it either."]}, "run_times": {"this_property": ["HSE06 single point with band energies (8 atoms, 60 k-points, bands at 13 k-points): 39 s on 16 vCPUs (Intel Xeon)."]}}